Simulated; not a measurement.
{"step": "SiI3CH3* → CH3* + SiI3*", "face": "ScSi(010)", "about": "Part of a network of reactions for the thermal atomic layer deposition of ScSi on itself. The slab was cut from the crystal at rev-vdW-DF2's lattice (a = 3.975, b = 9.870, c = 3.658 Å), and is 7.6 Å thick, with its lowest 50% of atoms held and Sc and Si outermost. In rev-vdW-DF2 it had the lowest surface energy of 26 endings of 9 low-index faces that aren't polar, each in its smallest cell, at chemical potentials midway between those of the film's equilibria with its two neighbouring solids. In rev-vdW-DF2's tests of this slab with Cl, CO and an adatom, a finer k-mesh than the energies' moved an energy of adsorption by up to 0.01 eV (0.6%), a wider cell (where the site was the same) by 0.007 eV (0.3%), and more held layers by 0.02 eV (1.1%), where the percentages are of those energies' mean size. Its low work function can bring the program's warning of density in the vacuum, but 7.5 Å more vacuum moved the energies of HN(CH₃)₂, CH₃ and Br by at most 0.001 eV (0.1% of their binding).", "method": "Plane-wave PAW DFT in our DFT code. rev-vdW-DF2 made the structures and vibrations, from starts that learned potentials proposed, and r²SCAN+rVV10, optB88-vdW and RPBE are single points on those structures. optB88-vdW is close kin to rev-vdW-DF2, so their agreement shows little, and RPBE has no dispersion, so it binds large fragments too weakly. A star marks what is adsorbed. Each fragment is alone in its cell on a clean face, where a film that grows is crowded and rough. Energies are electronic, with no zero-point energy unless they say so. The slab is Sc32Si32, with its lowest 32 atoms held, in a cell of 1.16 nm² by 27.5 Å, with a dipole correction. Its k-mesh is 2×2 shifted for structures and 3×3 for energies, which are extrapolated from a Gaussian smearing of 0.2 eV. Each energy had a search for lower electronic states. rev-vdW-DF2's also tested for a magnet, and the other methods have spin only where it found one. Wavenumbers are with the slab held still, so by the reduced mass the stretch of a bond to one of its atoms is too low, by up to about half where that atom is much the lighter. Reactants and products are each at their lowest found, and apart, from runs that aren't among those timed here. For a metal complex that any cycle doses, a whole silane, H2, O2, O3 and N2O, that is only among the forms in which it lands from the gas. Free molecules and solids were relaxed in rev-vdW-DF2 too, in cells and meshes of their own, and each method has one cutoff for them and the slab. Atoms count as bonded within 1.22 times the sum of their covalent radii plus 0.1 Å, and hollows of different stacking aren't told apart.", "search": "The learned potential PET-MAD began 36 scans and 80 guesses with the bonds half made, and refined the lowest. Another learned potential climbed from 32 copies of the lowest tops. DFT tried 3 of the lowest paths, and a lower one may exist. Moves between sites and conformers are taken to be faster than the step. One calculator jumped between all these structures, which is the likely cause of any warning on its trajectory's energy.", "known_errors": ["Against 15 barriers of small molecules on Ru, Rh, Ir and NiAl, derived from measurements (three are those of functionals that match molecular beams, one of them RPBE), the mean absolute error was 0.41 eV (46% of the mean size) in rev-vdW-DF2, 0.50 (55%) in r²SCAN+rVV10, 0.35 (39%) in optB88-vdW and 0.16 (18%) in RPBE. On average rev-vdW-DF2 put the 7 from the gas 0.56 eV (77%) too low, the 5 splittings on the surface 0.29 eV (31%) too low and the 3 recombinations 0.28 eV (22%) too high. In rev-vdW-DF2, 29 differences between them of over 0.2 eV (0.87 on average) were 58% off, and 86% had the right sign. So rev-vdW-DF2 missed our pass mark (0.2 eV and 25%, with differences under 50% off and 85% right in sign). RPBE met it. Trends between faces are barely tested. No measured case had a halogen, a precursor or a large ligand, or was on Mo or a silicide.", "A random 162 steps were searched again on PET-MAD alone, about three times as hard and from another seed. In rev-vdW-DF2 its top was over 0.1 eV lower (about 14% of a typical barrier) in 24, and that much higher in 11. Only 10 of the lower ones were converged saddles that lead to the products, and those were at most 0.5 eV lower.", "As a test of the program alone, VASP made r²SCAN+rVV10 single points on the same structures for 1099 steps of smaller fragments without spin. Its barriers differed from our DFT code's by a mean 0.004 eV (0.6% of their mean size), and by at most 0.03."], "outcome": "On the lowest proposed path DFT couldn't converge this step's saddle, so the barrier is only an estimate, which may be too high or too low. The top is no stationary point: DFT relaxed it with its reacting coordinates held where PET-MAD's path was highest, and with springs on any other bond within the adsorbate that was about to part. Its distances from the slab were held too, as a first relaxation slid away from that point or was otherwise unsound. ", "in_rev-vdW-DF2": {"apart": {"CH3*": "C to 2 Sc", "SiI3*": "I to 2 Sc; Si to 1 Sc; I to 1 Sc"}, "at_the_top": {"bonds_to_the_slab_Å": {"C1–Sc(s)": [2.8], "I7–Sc(s)": [2.93]}, "own_bonds_Å": {"C1–H2": 1.11, "C1–H3": 1.11, "C1–H4": 1.1, "C1–Si5": 1.97, "Si5–I6": 2.52, "Si5–I7": 2.75, "Si5–I8": 2.54}, "bader_charge_e": -0.68, "bader_charges_e": {"C1": -0.7, "H2": -0.03, "H3": -0.01, "H4": 0.05, "Si5": 1.36, "I6": -0.43, "I7": -0.49, "I8": -0.44}, "work_function_eV": {"clean": 2.93, "with_it": 4.19}, "d_band_centre_of_the_bonded_atoms_when_clean_eV": 1.38, "largest_move_of_a_slab_atom_Å": 0.09, "wavenumbers_cm-1": "11i 11 14 25 27 36 43 69 75 119 146 197 224 294 357 541 738 881 1107 1359 1399 2825 2928 3026", "structure_Å": "C1 0.00 0.00 2.79; H2 0.53 0.71 2.12; H3 -0.78 -0.59 2.27; H4 0.71 -0.65 3.31; Si5 -0.90 1.15 4.11; I6 -1.78 -0.47 5.83; I7 -2.92 2.62 2.96; I8 0.93 2.71 4.92; Sc(s) 0.44 -0.48 0.07; Sc(s) -2.48 2.20 0.09"}}, "notes": ["SiI3CH3* has no energy, as it relaxed to SiI2CH3* + I*."], "doubts": ["Some of these results are doubtful; see the notes after them."], "notes_on_the_results": {"doubts": ["On PET-MAD the molecule broke as it landed in 105 of 112 tries, so it probably also has a faster way to split than this one."]}, "run_times": ["a search for a fragment's poses with the learned potential PET-MAD (72 atoms): 882 s on 16 vCPUs (AMD EPYC).", "a search for a step's saddles with the learned potential PET-MAD (72 atoms): 3,119 s on 16 vCPUs (Intel Xeon).", "rev-vdW-DF2 search for a saddle and its ends in our DFT code, with the learned potential PET-MAD choosing the steps (72 atoms): 3,863 s on 16 vCPUs (Intel Xeon).", "rev-vdW-DF2 relaxation of a slab in our DFT code (64 atoms): 66 s on 16 vCPUs (Intel Xeon).", "rev-vdW-DF2 single point on a slab in our DFT code, with a search for lower electronic states, 3 runs (64 to 72 atoms): 44 to 698 s each on 16 vCPUs (Intel Xeon).", "r²SCAN+rVV10 single point on a slab in our DFT code, with a search for lower electronic states, 2 runs (64 to 72 atoms): 309 to 367 s each on 16 vCPUs (Intel Xeon).", "optB88-vdW single point on a slab in our DFT code, with a search for lower electronic states, 2 runs (64 to 72 atoms): 57 to 68 s each on 16 vCPUs (AMD EPYC, Intel Xeon).", "RPBE single point on a slab in our DFT code, with a search for lower electronic states, 2 runs (64 to 72 atoms): 38 to 89 s each on 16 vCPUs (AMD EPYC, Intel Xeon).", "searches for saddles and their ends with a learned potential, and not DFT (72 atoms): 13 s on one shared H100.", "rev-vdW-DF2 relaxation of a held top in our DFT code, with the learned potential PET-MAD choosing the steps (72 atoms): 63 s on 16 vCPUs (AMD EPYC).", "rev-vdW-DF2 force constants of an adsorbate by finite differences in our DFT code, 2 runs (72 atoms): 431 to 655 s each on 16 vCPUs (Intel Xeon)."]}